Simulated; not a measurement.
{"series": "Loss of OiPr from MMe3(OiPr) as a radical, in the gas", "what_changes": "the central atom, M", "about": "These values are gathered from the members' own records, and the series may have further members that aren't given here. A pair of members is compared in the methods that have both. The methods disagree on it if two put it in opposite orders, each by more than any stated margin, and it's otherwise too close to tell if one is within that margin. Signs are counted likewise. A percentage is null where the mean size is within the margin. Agreement between methods doesn't show that they're right.", "quantities": [{"quantity": "the reaction's enthalpy at 298 K, in kJ/mol", "methods_and_checks": ["Single points, in Gaussian bases, on PBE0-D3(BJ) structures, with shared vibrational and spin–orbit terms. CCSD(T) is in a triple-zeta basis, with MP2's correction to quadruple zeta. A member may never have been made. The check that follows covers only the members that are marked as within it. On 36 measured main-group bond enthalpies (nearly all to H, halogens or alkyls, and none of them to Ga or In), ωB97M-V is off by a mean of 10 kJ/mol (3.1%), and passes the marks that were set beforehand."], "members": [{"member": "SiMe3(OiPr)", "ωB97M-V": 501.7, "PBE0-D3(BJ)": 468.1, "r²SCAN-D4": 464.0, "ωB97M(2)": 502.5, "CCSD(T)": 503.0}, {"member": "GeMe3(OiPr)", "ωB97M-V": 393.5, "PBE0-D3(BJ)": 376.5, "r²SCAN-D4": 371.2, "ωB97M(2)": 404.8, "CCSD(T)": 407.1}, {"member": "SnMe3(OiPr)", "ωB97M-V": 347.8, "PBE0-D3(BJ)": 330.6, "r²SCAN-D4": 325.5, "ωB97M(2)": 357.0, "CCSD(T)": 359.3}], "agreement": {"margin": 4.0, "all methods": {"on_each_member's_sign": {"agree": 3, "disagree": 0}, "on_each_pair's_order": {"agree": 3, "disagree": 0}}, "PBE0-D3(BJ) against ωB97M-V": {"on_each_member's_sign": {"agree": 3, "disagree": 0}, "on_each_pair's_order": {"agree": 3, "disagree": 0}, "mean_difference": -22.6, "mean_absolute_difference_as_percent_of_the_mean_size": 5.5, "mean_absolute_difference_in_changes_between_members_as_percent_of_their_mean_size": 10.8}, "r²SCAN-D4 against ωB97M-V": {"on_each_member's_sign": {"agree": 3, "disagree": 0}, "on_each_pair's_order": {"agree": 3, "disagree": 0}, "mean_difference": -27.4, "mean_absolute_difference_as_percent_of_the_mean_size": 6.6, "mean_absolute_difference_in_changes_between_members_as_percent_of_their_mean_size": 10.0}, "ωB97M(2) against ωB97M-V": {"on_each_member's_sign": {"agree": 3, "disagree": 0}, "on_each_pair's_order": {"agree": 3, "disagree": 0}, "mean_difference": 7.1, "mean_absolute_difference_as_percent_of_the_mean_size": 1.7, "mean_absolute_difference_in_changes_between_members_as_percent_of_their_mean_size": 6.8}, "CCSD(T) against ωB97M-V": {"on_each_member's_sign": {"agree": 3, "disagree": 0}, "on_each_pair's_order": {"agree": 3, "disagree": 0}, "mean_difference": 8.8, "mean_absolute_difference_as_percent_of_the_mean_size": 2.1, "mean_absolute_difference_in_changes_between_members_as_percent_of_their_mean_size": 8.0}}}, {"quantity": "the length of the bond that breaks, in Å", "methods_and_checks": ["Relaxed in PBE0-D3(BJ), in the DFT code. On 33 measured gas-phase bond lengths, PBE0-D3(BJ) is off by a mean of 0.009 Å (0.5%), and passes the marks that were set beforehand."], "members": [{"member": "SiMe3(OiPr)", "PBE0-D3(BJ)": 1.653}, {"member": "GeMe3(OiPr)", "PBE0-D3(BJ)": 1.789}, {"member": "SnMe3(OiPr)", "PBE0-D3(BJ)": 1.986}]}]}